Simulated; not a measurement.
{"material": "amorphous SiO₂/largely crystalline HfO₂ with an oxide layer of 50% Ge and 50% Ti", "family": "dipole layers between amorphous silica and largely crystalline hafnia", "design": {"dopant": "Ge", "codopant": "Ti", "share": 50}, "added_cations_1e14_per_cm2": {"Ge": 3.63, "Ti": 3.63}, "method": "Learned potentials made this structure. NEP89 quenched the two films, and PET-MAD relaxed them, and then, with every mass set to 25 u, melted the middle of the stack at 5000 K, held it at 3200 K for 4.5 ps, cooled it to 1400 K in 9 ps and then to 100 K, and relaxed it. r²SCAN at 500 eV (PAW, Γ point, dipole correction) then relaxed it for up to 12 steps, towards 0.12 eV/Å. Atoms tagged 0 stayed where the potentials put them, and those tagged 2 moved as one body. The undoped stacks' and crystalline oxides' values were calculated beforehand in the DFT code, with the same PAW files. A threshold shift is the vacuum step of a blank, which is the same stack with a layer of HfO₂, less this stack's.", "check_against_measurements": "This method missed its check: for six elements, differences between mean shifts were 0.32 V off, where 0.25 was allowed and predicting no change gives 0.44. That supports a large change's direction, and not its size. The other quantities are unchecked. No measured shift was compared for Ge. Measured with Ti alone, in other stacks: about +0.25 V for 1 nm of its oxide (Maeng et al., Applied Physics Letters 96, 082905, 2010).", "limits": "There is no silicon channel, gate metal or fixed charge, and the layer was put at the interface by hand. The potentials have no explicit long-range electrostatics. PET-MAD's energies favour large dipoles more than r²SCAN's do, so it probably exaggerates differences between layers. The slab's free faces can set its gap. The melt's height is fixed by an assumed volume for each oxide, which the added thickness mostly repeats.", "note": "This is one small glass. Its step scatters from glass to glass by 0.6 to 1.2 V, depending on the layer, so only the mean of many is a prediction. A state's shares are as the DFT code divides it among the atoms, and another division would give other shares.", "zero_of_the_shifts": "The blank only adds HfO₂ to HfO₂, which should shift nothing, yet its vacuum step lies 0.26 ± 0.05 V from that of the stack with no layer, for an unknown cause. So the zero of these shifts is unsure by about that much, and those from the blank were mostly more negative than the measured ones. This layer's mean shift is negative from the blank and positive from the stack with no layer, so the calculation doesn't show which way it moves a threshold.", "threshold_shift_of_all_cells_V": {"mean": -0.12, "standard_error": 0.07, "cells": 124, "mean_from_the_stack_with_no_layer": 0.134}, "r2SCAN": {"vacuum_step_hafnia_less_silica_eV": -1.845, "slab_gap_eV": 3.075, "highest_filled_state_shares": {"Si": 0.02, "O": 0.95, "Hf": 0.02, "Ti": 0.01, "Ge": 0.0}, "lowest_empty_state_shares": {"Si": 0.0, "O": 0.23, "Hf": 0.05, "Ti": 0.72, "Ge": 0.01}, "threshold_shift_V": 0.336, "largest_force_left_eV_per_angstrom": 0.087, "dopants": {"Ge": {"effective_coordination_number": 4.1, "oxygen_bond_angstrom": 1.764, "share_of_its_oxygens_on_Si": 0.4, "share_of_its_oxygens_on_Hf": 0.53}, "Ti": {"effective_coordination_number": 3.78, "oxygen_bond_angstrom": 1.813, "share_of_its_oxygens_on_Si": 0.47, "share_of_its_oxygens_on_Hf": 0.47}}, "Si_O_Si_bridges": 40, "oxygens_on_one_Si": 16, "O_O_bonds": 0}, "structure_from_the_learned_potentials": {"cell_angstrom": [10.5, 10.5, 29.0], "elements": "Si O O O O O O Si O Si O O Si O Si Si O O O O O O O Si O Si Si Si O Si O O Si O Si O O O Si Si O O O O O O Si Si O O O O O O Si Si O O O O O Si Si O O O O Si O Si O Si O Hf Hf O Hf Hf Hf O O Hf Hf O O Hf Hf O Hf O O O O O O O Hf O Hf Hf O O O Hf O O O O O O Hf O O Hf O O O Hf O O O Hf O O O Hf O Hf O O O O O O O Hf Hf O Hf Hf O O O O Ti Ge Ge O O O O O O Ge O O O O O O Ti O O Ti Ge Ti O O", "tags": "000101010101000101100110101010011100000101101001111000110010110010111110122221212221221211212122211112212211221111111222222112211121212112212111111111111111111111111111", "positions_angstrom": [[4.192, 7.309, 6.19], [10.113, 2.678, 6.866], [5.676, 0.878, 5.068], [4.222, 5.218, 12.186], [7.445, 2.252, 6.573], [4.328, 6.754, 19.75], [2.158, 2.069, 6.344], [8.384, 3.978, 13.757], [2.629, 6.923, 5.962], [1.131, 2.26, 12.478], [1.363, 6.406, 8.29], [3.707, 3.482, 10.101], [7.486, 5.762, 8.524], [6.693, 7.176, 8.411], [5.198, 10.013, 5.887], [9.027, 0.202, 9.505], [8.448, 8.192, 6.323], [7.622, 5.334, 10.062], [10.376, 5.311, 10.234], [10.499, 6.681, 5.922], [5.989, 3.708, 5.2], [4.234, 10.47, 12.191], [0.501, 7.757, 10.283], [3.377, 1.341, 7.14], [6.372, 1.524, 14.98], [1.363, 6.176, 6.662], [9.591, 0.111, 12.302], [5.959, 2.256, 5.95], [3.769, 0.453, 14.893], [1.162, 3.162, 7.026], [6.44, 9.789, 6.908], [0.283, 5.266, 15.324], [1.056, 6.309, 9.833], [0.389, 9.681, 11.978], [8.837, 1.728, 7.17], [5.156, 6.067, 5.83], [8.263, 9.516, 8.726], [6.666, 4.734, 7.57], [5.213, 7.354, 9.028], [1.443, 4.836, 14.31], [4.788, 8.552, 5.283], [7.02, 3.325, 13.108], [4.809, 5.911, 9.681], [4.737, 2.256, 7.05], [8.567, 0.206, 11.044], [1.644, 3.34, 8.581], [6.424, 5.077, 5.976], [5.812, 2.842, 14.028], [5.94, 3.887, 18.773], [3.679, 7.827, 12.484], [10.172, 1.596, 12.511], [8.926, 6.031, 7.84], [8.643, 1.626, 8.778], [3.774, 10.405, 6.556], [3.688, 0.946, 13.34], [3.613, 6.379, 13.202], [4.245, 7.67, 7.787], [7.83, 5.786, 5.475], [5.141, 8.543, 10.148], [1.404, 4.589, 6.339], [2.386, 5.806, 10.561], [0.904, 9.298, 10.49], [8.938, 6.659, 6.33], [8.978, 0.225, 6.558], [8.783, 9.925, 13.51], [2.813, 1.052, 8.637], [0.128, 10.315, 9.469], [2.519, 2.441, 9.6], [1.129, 3.708, 13.147], [3.81, 5.041, 10.616], [9.18, 4.362, 12.418], [8.029, 9.513, 7.116], [4.419, 1.378, 19.871], [9.525, 1.484, 23.506], [4.277, 9.317, 22.405], [0.779, 7.878, 23.929], [6.026, 1.482, 23.506], [3.981, 2.988, 18.851], [9.525, 6.733, 23.505], [0.824, 6.976, 20.139], [2.527, 8.201, 22.112], [7.775, 9.32, 22.408], [2.527, 6.73, 23.502], [4.071, 4.321, 20.366], [0.773, 5.438, 23.871], [0.776, 4.067, 22.403], [9.306, 0.26, 19.847], [7.771, 5.44, 23.878], [2.735, 10.47, 19.588], [2.228, 8.739, 18.491], [7.777, 2.632, 23.932], [2.663, 4.217, 15.167], [6.027, 2.953, 22.117], [9.424, 8.027, 15.508], [7.778, 7.881, 23.932], [4.276, 7.878, 23.931], [7.775, 4.07, 22.406], [2.498, 9.406, 10.335], [6.063, 0.128, 19.852], [7.776, 2.969, 18.775], [9.718, 1.93, 18.798], [2.526, 2.95, 22.111], [4.274, 2.629, 23.93], [9.186, 5.939, 16.416], [7.771, 0.191, 23.881], [9.514, 0.231, 21.921], [7.787, 2.996, 16.803], [2.049, 1.943, 19.252], [0.779, 2.629, 23.93], [2.522, 0.226, 21.92], [2.626, 5.82, 19.867], [7.777, 9.49, 20.219], [8.516, 0.221, 16.177], [5.101, 0.485, 16.524], [4.275, 2.727, 16.874], [6.329, 0.924, 18.009], [4.731, 5.864, 17.114], [0.777, 9.317, 22.404], [9.525, 8.205, 22.117], [6.022, 0.23, 21.92], [0.773, 0.188, 23.873], [4.276, 4.068, 22.403], [2.523, 5.476, 21.919], [5.389, 9.082, 16.594], [6.772, 7.97, 14.282], [6.026, 6.73, 23.505], [6.02, 5.479, 21.919], [6.001, 5.685, 19.792], [9.921, 9.547, 18.111], [0.674, 4.343, 20.203], [4.277, 0.187, 23.876], [2.494, 4.483, 18.282], [6.027, 8.203, 22.117], [3.222, 0.386, 17.433], [9.514, 5.48, 21.92], [9.464, 5.799, 19.782], [0.76, 3.237, 18.423], [9.526, 2.954, 22.117], [2.526, 1.481, 23.503], [5.741, 7.247, 15.955], [4.276, 5.436, 23.875], [1.181, 2.241, 16.61], [7.382, 6.627, 16.826], [10.148, 6.994, 18.015], [4.173, 4.479, 16.103], [9.803, 9.556, 16.322], [8.079, 1.804, 15.637], [4.391, 6.43, 14.607], [5.528, 4.065, 14.995], [9.058, 2.677, 14.512], [0.677, 9.749, 20.235], [2.096, 1.304, 13.408], [4.565, 2.29, 13.187], [0.618, 8.274, 18.879], [2.028, 6.108, 13.479], [7.982, 4.287, 20.304], [8.223, 5.256, 14.708], [9.446, 4.546, 18.086], [7.633, 1.502, 20.15], [0.86, 10.084, 15.753], [2.09, 0.89, 16.005], [1.715, 2.094, 10.963], [7.684, 6.702, 19.693], [8.958, 5.672, 11.258], [3.902, 9.02, 11.277], [8.408, 8.124, 13.8], [4.373, 9.464, 20.253], [8.765, 7.179, 12.291]]}, "structure_after_r2SCAN": {"cell_angstrom": [10.5, 10.5, 29.0], "elements": "Si O O O O O O Si O Si O O Si O Si Si O O O O O O O Si O Si Si Si O Si O O Si O Si O O O Si Si O O O O O O Si Si O O O O O O Si Si O O O O O Si Si O O O O Si O Si O Si O Hf Hf O Hf Hf Hf O O Hf Hf O O Hf Hf O Hf O O O O O O O Hf O Hf Hf O O O Hf O O O O O O Hf O O Hf O O O Hf O O O Hf O O O Hf O Hf O O O O O O O Hf Hf O Hf Hf O O O O Ti Ge Ge O O O O O O Ge O O O O O O Ti O O Ti Ge Ti O O", "tags": "000101010101000101100110101010011100000101101001111000110010110010111110122221212221221211212122211112212211221111111222222112211121212112212111111111111111111111111111", "positions_angstrom": [[4.192, 7.309, 6.19], [10.113, 2.678, 6.866], [5.676, 0.878, 5.068], [4.278, 5.03, 12.118], [7.445, 2.252, 6.573], [4.31, 6.083, 19.936], [2.158, 2.069, 6.344], [8.441, 3.474, 13.81], [2.629, 6.923, 5.962], [1.182, 2.032, 12.465], [1.363, 6.406, 8.29], [3.786, 3.402, 10.006], [7.486, 5.762, 8.524], [6.693, 7.176, 8.411], [5.198, 10.013, 5.887], [9.008, 0.198, 9.537], [8.448, 8.192, 6.323], [7.62, 5.304, 10.063], [10.364, 5.27, 10.29], [10.499, 6.681, 5.922], [5.989, 3.708, 5.2], [4.399, 10.095, 12.512], [0.652, 7.71, 10.281], [3.377, 1.341, 7.14], [6.37, 1.093, 15.13], [1.363, 6.176, 6.662], [9.504, -0.034, 12.321], [5.959, 2.256, 5.95], [3.625, 0.157, 15.085], [1.162, 3.162, 7.026], [6.44, 9.789, 6.908], [0.388, 4.926, 15.463], [1.073, 6.228, 9.838], [0.237, 9.451, 12.03], [8.837, 1.728, 7.17], [5.156, 6.067, 5.83], [8.263, 9.516, 8.726], [6.666, 4.734, 7.57], [5.213, 7.354, 9.028], [1.554, 4.501, 14.453], [4.788, 8.552, 5.283], [7.02, 2.866, 13.251], [4.805, 5.894, 9.648], [4.737, 2.256, 7.05], [8.484, 0.134, 11.063], [1.644, 3.34, 8.581], [6.424, 5.077, 5.976], [5.83, 2.454, 14.22], [5.896, 3.32, 18.892], [3.488, 7.547, 12.381], [10.201, 1.415, 12.432], [8.926, 6.031, 7.84], [8.643, 1.626, 8.778], [3.774, 10.405, 6.556], [3.662, 0.626, 13.502], [3.665, 6.14, 13.176], [4.245, 7.67, 7.787], [7.83, 5.786, 5.475], [5.091, 8.5, 10.181], [1.404, 4.589, 6.339], [2.383, 5.626, 10.528], [0.904, 9.257, 10.57], [8.938, 6.659, 6.33], [8.978, 0.225, 6.558], [8.713, 9.777, 13.554], [2.813, 1.052, 8.637], [0.112, 10.298, 9.574], [2.531, 2.425, 9.581], [1.173, 3.385, 13.315], [3.847, 4.948, 10.551], [9.118, 3.996, 12.446], [8.029, 9.513, 7.116], [4.399, 0.759, 20.151], [9.502, 0.82, 23.716], [4.255, 8.654, 22.616], [0.756, 7.215, 24.14], [6.003, 0.819, 23.717], [3.938, 2.315, 19.049], [9.502, 6.07, 23.715], [0.848, 6.345, 20.309], [2.504, 7.537, 22.323], [7.752, 8.657, 22.619], [2.504, 6.067, 23.712], [4.072, 3.64, 20.575], [0.75, 4.774, 24.082], [0.754, 3.403, 22.614], [9.266, -0.356, 20.071], [7.748, 4.776, 24.089], [2.715, 9.862, 19.83], [2.16, 8.252, 18.632], [7.754, 1.969, 24.143], [2.749, 3.849, 15.333], [6.004, 2.289, 22.327], [9.492, 7.586, 15.603], [7.755, 7.218, 24.143], [4.253, 7.215, 24.141], [7.752, 3.406, 22.617], [2.493, 9.545, 10.572], [6.023, -0.505, 20.053], [7.69, 2.3, 18.937], [9.684, 1.344, 19.064], [2.504, 2.287, 22.322], [4.251, 1.966, 24.141], [9.223, 5.437, 16.53], [7.749, -0.473, 24.091], [9.492, -0.432, 22.132], [7.918, 2.358, 16.98], [2.013, 1.31, 19.463], [0.756, 1.965, 24.14], [2.499, -0.437, 22.13], [2.612, 5.15, 20.085], [7.744, 8.866, 20.432], [8.485, -0.324, 16.282], [5.141, 0.032, 16.648], [4.298, 2.163, 17.064], [6.274, 0.42, 18.232], [4.701, 5.47, 17.14], [0.754, 8.653, 22.615], [9.502, 7.541, 22.328], [5.999, -0.434, 22.131], [0.75, -0.476, 24.084], [4.253, 3.404, 22.614], [2.5, 4.812, 22.13], [5.417, 8.638, 16.631], [6.958, 7.632, 14.414], [6.004, 6.067, 23.716], [5.998, 4.816, 22.129], [5.995, 5.032, 20.016], [9.86, 8.997, 18.317], [0.666, 3.712, 20.423], [4.254, -0.476, 24.087], [2.51, 3.848, 18.488], [6.004, 7.54, 22.328], [3.319, -0.14, 17.697], [9.491, 4.816, 22.13], [9.446, 5.17, 19.967], [0.698, 2.64, 18.64], [9.503, 2.291, 22.328], [2.504, 0.818, 23.714], [5.802, 6.8, 15.98], [4.253, 4.773, 24.086], [1.212, 1.758, 16.833], [7.434, 6.159, 16.883], [10.103, 6.454, 18.23], [4.2, 3.944, 16.367], [9.794, 9.05, 16.538], [8.13, 1.272, 15.695], [4.589, 6.261, 14.466], [5.578, 3.664, 15.224], [9.09, 2.125, 14.544], [0.628, 9.083, 20.46], [2.117, 0.928, 13.22], [4.525, 1.984, 13.431], [0.594, 7.689, 19.086], [2.147, 5.758, 13.62], [7.946, 3.628, 20.478], [8.313, 4.633, 14.895], [9.496, 3.988, 18.247], [7.582, 0.864, 20.356], [0.865, 9.602, 16.03], [2.12, 0.35, 16.352], [1.734, 2.116, 10.945], [7.668, 6.06, 19.894], [8.931, 5.406, 11.342], [3.878, 8.874, 11.378], [8.539, 7.928, 13.88], [4.348, 8.823, 20.459], [8.866, 6.874, 12.424]]}, "run_times": ["melt and quench of 2 cells with the learned potential PET-MAD, 64 runs (168 atoms): 2,103 to 5,665 s each on 4 vCPUs (AMD EPYC, Intel Xeon).", "r²SCAN relaxation, 126 runs (168 atoms): 106 to 608 s each on 16 vCPUs (AMD EPYC, Intel Xeon).", "HSE06 single point, 4 runs (168 atoms): 455 to 755 s each on 16 vCPUs (AMD EPYC)."]}